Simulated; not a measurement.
{"formula": "Mn3Ni3As2P", "space_group": "P-62m", "property": "magnetic ground state among collinear orders", "method": {"name": "r²SCAN", "program": "dft", "known_error": "On metals of V to Ni other than oxides and halides in our tests, it told rightly whether a magnet has a net moment or is an antiferromagnet in 82 of 96, made strong magnets' net moments 14% too large on average, and gave moments to 13 of 22 that have no magnetic order."}, "notes": ["The moments are spins alone, and a site's is that within a sphere whose radius is about 0.4 of its atom's shortest bond.", "r²SCAN can give a metal moments that are too large, or that the real one lacks, and can choose the wrong order.", "r²SCAN's large moments on Mn made several metals' volumes over 5% too large in our tests."], "caution": "Some of these results are doubtful; see the notes after them.", "values": {"magnetic_order": "antiferromagnetic", "kind_of_order_is_decided_in_this_method": true, "net_moment_μB_per_formula_unit": 0.0, "site_moments_μB": {"Mn": [3.65, -3.65], "Ni": [0.18, -0.18, 0.1, -0.1], "P": [0.11, -0.11]}, "list_of_orders": [{"order": "the ground state's order (spins opposed in 2/3 of the Mn–Mn pairs at 3.24 Å, none at 3.63 Å and none at 4.27 Å)", "energy_meV_per_magnetic_atom": -42}, {"order": "spins opposed in 2/3 of the Mn–Mn pairs at 3.24 Å, all at 3.63 Å and none at 4.27 Å", "energy_meV_per_magnetic_atom": -20}, {"order": "spins opposed in 2/3 of the Mn–Mn pairs at 3.24 Å, all at 3.63 Å and 2/3 at 4.27 Å", "energy_meV_per_magnetic_atom": -17.6}, {"order": "spins opposed in 2/3 of the Mn–Mn pairs at 3.24 Å, none at 3.63 Å and 2/3 at 4.27 Å", "energy_meV_per_magnetic_atom": -16.1}, {"order": "parallel spins", "energy_meV_per_magnetic_atom": 0}]}, "structure": {"cell": {"a": 6.108, "c": 3.648}, "sites": [["Mn", "3f", 0.4008, 0, 0], ["Ni", "3g", 0.7597, 0, 0.5], ["As", "2d", "1/3", "2/3", 0.5], ["P", "1a", 0, 0, 0]], "relaxed_in": "r²SCAN", "starting_structure": "a calculated one from the Open Quantum Materials Database"}, "ground_state": {"method": "r²SCAN", "program": "dft", "energy_above_hull_meV_per_atom": 14}, "notes_on_the_results": {"notes": ["By their coarse meshes of k-points, the list's energies can be several meV off.", "Spins are opposed in 2/3 of the Mn–Mn pairs at 3.23 Å and in none at 3.65 Å. The spins form (100) layers 1.1 to 2.1 Å apart, three up and three down.", "This is the lowest state found from nine collinear starts. The list's distances and energies, per Mn, are from rougher runs with fewer k-points, on the structure relaxed from parallel spins. With the two compared states relaxed and with the full k-points, this state lies 45 meV per Mn below parallel spins. The list leaves out further states, from −10.8 up.", "By our own fit to the orders' energies, the Mn–Mn pairs at 3.24 Å favour opposed spins, yet this order has 1/3 of them parallel. So a non-collinear order, which this search leaves out, is likely to be lower."]}}